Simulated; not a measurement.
{"formula": "NaVO2F2", "space_group": "P2_1", "property": "refractive index and optical absorption", "method": {"name": "r²SCAN by independent particles, moved to HSE06's gap, without excitons, local fields, phonons or spin–orbit coupling", "program": "dft", "known_error": "In our tests on 54 crystals with direct gaps over 1.2 eV, it missed the refractive index measured below the gap by 3% on average, while Abbe numbers were about a quarter too high, and absorption near the edge was often only half the measured."}, "notes": ["The onsets share the error of HSE06's gap. In our tests on 25 oxides of early transition metals to which it gave 2 to 4 eV, HSE06 missed the measured gap, mostly an edge of absorption, by 0.4 eV on average, and was usually too wide.", "Coordinates of k are in the reciprocal axes of the conventional cell.", "The remaining notes are on the crystal's structure and ground state.", "In a chromate or an alkali metal's vanadate, the gap in r²SCAN can be too wide, as four were by 15 to 23% in our tests."], "structure": {"cell": {"a": 6.38, "b": 3.532, "c": 7.151, "beta": 109.55}, "sites": [["Na", "2a", 0.1294, 0, 0.2143], ["V", "2a", 0.3638, 0.0394, 0.7854], ["O", "2a", 0.2162, 0.0427, 0.5582], ["O", "2a", 0.4065, 0.5116, 0.8598], ["F", "2a", 0.1237, 0.9988, 0.8873], ["F", "2a", 0.3587, 0.4985, 0.2423]], "relaxed_in": "r²SCAN", "starting_structure": "a measured one from the Crystallography Open Database"}, "values": {"refractive_index_at_long_wavelengths": 1.85, "electronic_permittivity": 3.42, "refractive_index_at_589_nm": 1.91, "refractive_index_at_589_nm_by_polarisation": {"at 16° from a": 1.65, "at 36° from c": 1.96, "along b": 2.08}, "birefringence_at_long_wavelengths": 0.359, "birefringence_at_589_nm": 0.427, "abbe_number": 19, "onset_of_direct_absorption_at_1_per_μm_eV": 4.45, "onset_above_band_gap_eV": 0.59, "onset_of_direct_absorption_at_10_per_μm_eV": 4.47, "direct_absorption_at_589_nm_per_μm": 0, "efficiency_of_an_ideal_solar_cell_0.5_μm_thick_by_direct_absorption_percent": 0.0}, "ground_state": {"method": "r²SCAN", "program": "dft", "energy_above_hull_meV_per_atom": 0, "magnetic_order": "none"}, "notes_on_the_results": {"notes": ["Every transition is moved up by 1.24 eV, which makes the least direct gap 4.45 eV, as in HSE06. The band gap in HSE06 is 3.86 eV, and without phonons nothing is absorbed between the two.", "The transition across r²SCAN's least direct gap, at the zone-boundary point k = (0.5, 0, −0.5), is weak: its Kane energy 2|p|²/m is 0.37 eV, as a mean over polarisations. That is summed over the 2 transitions within about 0.03 eV of the lowest. The first transition at that point whose mean Kane energy is 1 eV or more lies 2.09 eV higher. But absorption is strong just above that gap, so the transition across the least direct gap doesn't describe the edge.", "The polarisations' onsets lie close together: their spread, from where one reaches 1 per μm to where all do, is 0.08 eV.", "Up to 11 eV, the mean ε₂, smoothed, has 7 peaks, of which the lowest in energy and the most prominent are 4.3 at 4.7 eV, 4.1 at 5.3 eV, 4.4 at 6.5 eV and 3.7 at 9.8 eV."]}, "run_times": {"this_property": ["HSE06 single point with band energies (12 atoms, 60 k-points, bands at 6 k-points): 24 s on 16 vCPUs (AMD EPYC).", "r²SCAN single point with independent-particle optics, 2 runs (12 atoms, 120 k-points): 21 s (1 k-point for the optics, 29 empty bands) and 5.2 min (45 empty bands) on 4 vCPUs (AMD EPYC).", "Together these used 28 vCPU-minutes."]}}